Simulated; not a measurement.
{"title": "Si₂H₆(g) + Cl* → SiH₃* + SiH₃Cl(g), at a surface Si atom on Cl-covered Si(001)-2×1", "sort": "exchange with a surface group", "process": "epitaxy on Si from the vapour, or its doping, pretreatment or contamination", "equation": "Si₂H₆(g) + Cl* → SiH₃* + SiH₃Cl(g)", "surface": "Cl-covered Si(001)-2×1: rows of dimers, eight to a cell. Each dangling bond bears Cl. The site is a surface Si atom. In the equation, * marks a group on the surface.", "molecules": ["disilane"], "series": [{"series": "exchange with a surface group, as the reaction changes (crystal: Si; face: (001)-2×1; cover of the other sites: Cl; at a surface Si atom)", "what_changes": "the reaction", "here": "Si₂H₆(g) + Cl* → SiH₃* + SiH₃Cl(g)"}, {"series": "exchange with a surface group, as the crystal changes (reaction: Si₂H₆(g) + Cl* → SiH₃* + SiH₃Cl(g); face: (001)-2×1; cover of the other sites: Cl)", "what_changes": "the crystal", "here": "Si, at a surface Si atom"}, {"series": "exchange with a surface group, as the face changes (reaction: Si₂H₆(g) + Cl* → SiH₃* + SiH₃Cl(g); crystal: Si; cover of the other sites: Cl)", "what_changes": "the face", "here": "(001)-2×1, at a surface Si atom"}, {"series": "exchange with a surface group, as the site's atoms change (reaction: Si₂H₆(g) + Cl* → SiH₃* + SiH₃Cl(g); crystal: Si; face: (001)-2×1; cover of the other sites: Cl)", "what_changes": "the site's atoms", "here": "at a surface Si atom"}], "method": {"slab": "The slab has 7 atomic layers, and was built at the bulk's r²SCAN+rVV10 lattice constants. Its lowest two layers are held, as is the underside's ending of H. The top's reconstruction and cover were chosen, and weren't tested against others. For this record DFT relaxed all but the 64 held atoms of the slab's 160 (Si₁₁₂H₃₂Cl₁₆), in a periodic cell of 15.37 by 15.37 Å at 90° (2.36 nm²) that is 27.5 Å high.", "dft": "Plane-wave PAW DFT in our DFT code, with a cutoff of 510 eV (around which the plane waves fade out), the single k-point (0.25, 0.25), Gaussian smearing of 0.02 eV and a dipole correction. Each gas is one molecule in a box, at the same cutoff. Structures were converged on r²SCAN+rVV10's own forces, to 0.03 eV/Å unless a doubt says otherwise, by our optimiser, in which a learned potential only chooses the next point. Each energy is then a single point with a search for lower electronic states, magnetic ones included. The values in HSE06-D3(BJ), rev-vdW-DF2, RPBE and ωB97M-V are such single points on r²SCAN+rVV10's structures, and not those methods' own minima or saddles. RPBE has no dispersion term, so can put a state that dispersion binds, as it does a large adsorbed molecule, far too high.", "search": "Paths were searched with the potential PET-MAD (PET-MAD-S 1.6, learned from r²SCAN without spin), with D3(BJ) added. From 1 choice of reacting atoms it relaxed 97 poses with the bonds half made, tried to climb from 6 of them to saddles, and drove the bonds from 10 other starts, and found 11 paths, repeats included. One of the lowest paths was then tried in DFT. Each saddle has a negative curvature in DFT, and was followed down on both sides. A lower path, or another reaction altogether, may exist. Any barrier between the gas and the path's start wasn't searched for in DFT.", "clusters": "A value “on a cluster” is the slab's in ωB97M-V, plus the named method's less ωB97M-V's on H21ClSi11, which is cut from each structure around the reacting atoms, with H on its 15 cut bonds. A gas is its own cluster. Those runs are our DFT code's, all-electron and scalar-relativistic, with the functionals in x2c-TZVPPall with added diffuse functions, and with no counterpoise correction. CCSD(T) is on restricted Hartree–Fock orbitals, with a frozen core and frozen natural orbitals, in x2c-TZVPPall, and MP2 adds the step to x2c-QZVPPall with diffuse functions, without extrapolating. Whatever the cluster leaves out, such as most of a molecule's binding by dispersion, stays the hybrid's. As a test of the cut, the change from r²SCAN+rVV10 to ωB97M-V in the barrier differs by 0.07 eV between cluster and slab, or 3% of that value.", "zero_point_terms": "They are harmonic, from the vibrations of 13 atoms at and around the reacting bonds, with all the others held. Each is for r²SCAN+rVV10's own states, and needn't suit a method whose value is between others.", "warnings": "The optimiser's points go through the program's interface for dynamics, which can warn of a trajectory's energy whenever the search jumps to an unrelated structure. A real change of electronic state at a given structure shows against its single point, and is then listed as a doubt."}, "known_errors": ["This sort of step hasn't been checked against measurements. Where 17 of our saddles' energies from the gas were set against experiments, mostly for small molecules on silicon and metals, r²SCAN+rVV10 was off by 0.38 eV on average (70% of their mean size), and too low in 16. On the same structures the error was 0.30 eV (55%) in rev-vdW-DF2, 0.28 eV (51%) in RPBE.", "In 94 random steps of this kind, a second search with two to four times the tries found a path more than 0.1 eV lower, or one with no barrier, in 6, where barriers averaged 1.0 eV. Six slower ones hadn't ended, and neither search can find a mechanism that wasn't among its routes.", "On our structures, mostly of non-metals, VASP's single points repeated 133 of r²SCAN+rVV10's barriers to 0.008 eV on average (1% of their mean size), and 159 reaction energies to 0.012 eV (1%). A finer k-mesh moved such values by under 0.01 eV on average (under 1%), and by 0.17 eV at most.", "Energies are electronic ones, extrapolated to no smearing, with no zero-point, thermal or entropy terms and no spin–orbit coupling. They hold for this slab and coverage, and the slab's size wasn't varied for this case."], "doubts": ["Some of these results are doubtful; see the notes after them."], "reacting_bonds": {"site_and_mechanism": "the two bonds swap partners", "bonds_to_form": ["Si161–Si11", "Si162–Cl159"], "bonds_to_break": ["Si161–Si162", "Si11–Cl159"]}, "outcome": "Two saddles were found on the path.", "values": [{"quantity": "barrier", "definition": "The energy of saddle 2 less that of the path's start. It's the path's largest rise from a minimum to a later saddle.", "eV": {"r²SCAN+rVV10": 2.37, "CCSD(T) on a cluster": 2.51, "HSE06-D3(BJ)": 2.33, "rev-vdW-DF2": 2.27, "RPBE": 3.18, "ωB97M-V": 2.37}, "agreement": "The slab's 4 methods with dispersion span 0.10 eV, or 4% of r²SCAN+rVV10's value.", "zero_point_term_to_add_eV": {"r²SCAN+rVV10": -0.01}}, {"quantity": "saddle's energy from the gas", "definition": "The energy of saddle 2 less that of the reactants apart. It's negative where the saddle lies below the gas's level.", "eV": {"r²SCAN+rVV10": 2.16, "CCSD(T) on a cluster": 2.26, "HSE06-D3(BJ)": 2.05, "rev-vdW-DF2": 2.05, "RPBE": 3.31, "ωB97M-V": 2.12}, "agreement": "The slab's 4 methods with dispersion agree on the sign, and span 0.11 eV, or 5% of r²SCAN+rVV10's value. RPBE, without dispersion, has the same sign as r²SCAN+rVV10.", "zero_point_term_to_add_eV": {"r²SCAN+rVV10": 0.01}}, {"quantity": "reverse barrier", "definition": "The energy of saddle 2 less that of the path's end. It's the largest such rise on the way back from the path's end.", "eV": {"r²SCAN+rVV10": 2.35, "CCSD(T) on a cluster": 2.67, "HSE06-D3(BJ)": 2.35, "rev-vdW-DF2": 2.19, "RPBE": 2.25, "ωB97M-V": 2.54}, "agreement": "The slab's 4 methods with dispersion span 0.35 eV, or 15% of r²SCAN+rVV10's value.", "zero_point_term_to_add_eV": {"r²SCAN+rVV10": -0.08}}, {"quantity": "largest rise", "definition": "Each method's own largest rise from one state to a later one, between the reactants and the products, among the states that it calculated. In r²SCAN+rVV10 it's from the path's start to saddle 2.", "eV": {"r²SCAN+rVV10": 2.37, "CCSD(T) on a cluster": 2.51, "HSE06-D3(BJ)": 2.33, "rev-vdW-DF2": 2.27, "RPBE": 3.31, "ωB97M-V": 2.37}, "agreement": "The slab's 4 methods with dispersion span 0.10 eV, or 4% of r²SCAN+rVV10's value.", "zero_point_term_to_add_eV": {"r²SCAN+rVV10": -0.01}}, {"quantity": "adsorption energy", "definition": "The energy of the path's start less that of the reactants apart. It's negative where the gas binds, before it reacts. Only places near the reacting sites were searched.", "eV": {"r²SCAN+rVV10": -0.21, "CCSD(T) on a cluster": -0.25, "HSE06-D3(BJ)": -0.29, "rev-vdW-DF2": -0.21, "RPBE": 0.13, "ωB97M-V": -0.25}, "agreement": "The slab's 4 methods with dispersion agree on the sign, and span 0.08 eV, or 38% of r²SCAN+rVV10's value. RPBE, without dispersion, has the opposite sign to r²SCAN+rVV10.", "zero_point_term_to_add_eV": {"r²SCAN+rVV10": 0.02}}, {"quantity": "reaction energy", "definition": "The energy of the products apart less that of the reactants apart. It's negative where the step releases energy. The surface after was relaxed from this path's end, and may not be in its lowest form.", "eV": {"r²SCAN+rVV10": -0.3, "CCSD(T) on a cluster": -0.41, "HSE06-D3(BJ)": -0.37, "rev-vdW-DF2": -0.3, "RPBE": -0.12, "ωB97M-V": -0.37}, "agreement": "The slab's 4 methods with dispersion agree on the sign, and span 0.07 eV, or 23% of r²SCAN+rVV10's value. RPBE, without dispersion, has the same sign as r²SCAN+rVV10.", "zero_point_term_to_add_eV": {"r²SCAN+rVV10": 0.04}}, {"quantity": "reaction energy before anything leaves", "definition": "The energy of the path's end less that of the reactants apart.", "eV": {"r²SCAN+rVV10": -0.18, "CCSD(T) on a cluster": -0.41, "HSE06-D3(BJ)": -0.31, "rev-vdW-DF2": -0.14, "RPBE": 1.06, "ωB97M-V": -0.42}, "agreement": "The slab's 4 methods with dispersion agree on the sign, and span 0.28 eV, or 156% of r²SCAN+rVV10's value. RPBE, without dispersion, has the opposite sign to r²SCAN+rVV10.", "zero_point_term_to_add_eV": {"r²SCAN+rVV10": 0.09}}, {"quantity": "desorption energy of what leaves", "definition": "The energy of the products apart less that of the path's end. It includes the surface's relaxation afterwards, and no barrier to it was searched for.", "eV": {"r²SCAN+rVV10": -0.12, "CCSD(T) on a cluster": 0.0, "HSE06-D3(BJ)": -0.06, "rev-vdW-DF2": -0.16, "RPBE": -1.18, "ωB97M-V": 0.05}, "agreement": "The slab's 4 methods with dispersion disagree on the sign, and span 0.21 eV, or 175% of r²SCAN+rVV10's value. RPBE, without dispersion, has the same sign as r²SCAN+rVV10.", "zero_point_term_to_add_eV": {"r²SCAN+rVV10": -0.05}}], "rate_constants": {"about": "log₁₀ of rates in s⁻¹ over one saddle at one site, by harmonic transition-state theory. Each takes its method's energies, and r²SCAN+rVV10's quantum vibrations of the atoms that the zero-point terms cover, with those under 50 cm⁻¹ raised to that. The spread is that of the methods with dispersion. It isn't the whole error, since tunnelling, other paths, anharmonic motion and the other atoms' entropy are left out. None is given where a barrier is too low for the theory, or from a molecule that the method binds by under 3kT. They haven't been checked against measurements, and aren't rates of growth or etching.", "tables": [{"of": "From the gas over saddle 2. It's for a free site and an ideal gas at 1 Torr, and holds while adsorbed molecules mostly desorb again. None is given where they would mostly fill the site.", "rates": [{"celsius": 400, "log10_per_second": {"r²SCAN+rVV10": -15.1, "CCSD(T) on a cluster": -15.9, "HSE06-D3(BJ)": -14.3, "rev-vdW-DF2": -14.3, "RPBE": -23.7, "ωB97M-V": -14.8}, "spread_in_decades": 1.6}, {"celsius": 600, "log10_per_second": {"r²SCAN+rVV10": -11.3, "CCSD(T) on a cluster": -11.8, "HSE06-D3(BJ)": -10.6, "rev-vdW-DF2": -10.6, "RPBE": -17.9, "ωB97M-V": -11.0}, "spread_in_decades": 1.2}, {"celsius": 800, "log10_per_second": {"r²SCAN+rVV10": -8.8, "CCSD(T) on a cluster": -9.3, "HSE06-D3(BJ)": -8.3, "rev-vdW-DF2": -8.3, "RPBE": -14.2, "ωB97M-V": -8.6}, "spread_in_decades": 1.0}, {"celsius": 1000, "log10_per_second": {"r²SCAN+rVV10": -7.1, "CCSD(T) on a cluster": -7.5, "HSE06-D3(BJ)": -6.6, "rev-vdW-DF2": -6.6, "RPBE": -11.6, "ωB97M-V": -6.9}, "spread_in_decades": 0.9}]}, {"of": "From the path's start over saddle 2. The molecule can desorb instead, so this doesn't rank gases by how readily they react.", "rates": [{"celsius": 400, "log10_per_second": {"r²SCAN+rVV10": -6.7, "CCSD(T) on a cluster": -7.8, "HSE06-D3(BJ)": -6.5, "rev-vdW-DF2": -6.0, "RPBE": null, "ωB97M-V": -6.8}, "spread_in_decades": 1.8}, {"celsius": 600, "log10_per_second": {"r²SCAN+rVV10": null, "CCSD(T) on a cluster": -3.6, "HSE06-D3(BJ)": -2.5, "rev-vdW-DF2": null, "RPBE": null, "ωB97M-V": -2.8}}]}]}, "states": {"about": "All of these are r²SCAN+rVV10's, unless a key names another method. An atom's number is its place in the cell, and a bonded neighbour is any atom within about 1.3 times the sum of the covalent radii, which at a saddle can be a mere contact. Energies count from the surface before the step, with any arriving gas far away. An imaginary wavenumber is from DFT's curvature along a direction that the optimiser's model gave, so its size is a lower limit. Stiff vibrations are the harmonic ones above 1300 cm⁻¹, of the atoms around the reacting bonds alone. Bader's charges are left out where their basins were doubtful, and on a slab with covalent bonds between like atoms, where their signs can mislead. Löwdin's are on another scale, and are too positive by the electrons that their orbitals miss, as their mean shows. A slab's gap and edges are those of the whole thin slab at its k-points, surface states and underside included, so they aren't the material's own. Those points omit Γ, so they can overstate even the slab's gap, and serve only to compare states. Where a molecule has no bound empty level, its LUMO is a state of its box. The dipole is the whole cell's, and is positive where its positive end is on top.", "in_order": [{"state": "the surface before the step", "is": "a minimum", "lengths_Å": {"Si11–Cl159": 2.06}, "bonded_neighbours_Å": {"Si11": "Cl159 2.06, Si23 2.36, Si27 2.36, Si12 2.42", "Cl159": "Si11 2.06"}, "loewdin_charges_e": {"Si11": 0.37, "Cl159": -0.2, "mean of all atoms": 0.04}, "gap_eV": {"r²SCAN+rVV10": 1.84, "HSE06-D3(BJ)": 2.3}, "band_edges_from_the_vacuum_eV": {"r²SCAN+rVV10": {"highest_filled": -6.37, "lowest_empty": -4.54}, "HSE06-D3(BJ)": {"highest_filled": -6.71, "lowest_empty": -4.41}}, "dipole_e_Å": -1.19}, {"state": "the arriving gas", "is": "a molecule of Si₂H₆", "lengths_Å": {"Si161–Si162": 2.34}, "stiff_vibrations_per_cm": [2209, 2214, 2215, 2216, 2224, 2225], "bonded_neighbours_Å": {"Si161": "H166 1.48, H167 1.48, H168 1.48, Si162 2.34", "Si162": "H165 1.48, H164 1.48, H163 1.48, Si161 2.34"}, "loewdin_charges_e": {"Si161": 0.4, "Si162": 0.4, "mean of all atoms": 0.05}, "homo_lumo_gap_eV": {"r²SCAN+rVV10": 7.19, "HSE06-D3(BJ)": 7.45}}, {"state": "the path's start", "is": "a minimum", "energy_eV": -0.21, "lengths_Å": {"Si161–Si11": 5.54, "Si162–Cl159": 3.91, "Si161–Si162": 2.34, "Si11–Cl159": 2.06}, "stiff_vibrations_per_cm": [2205, 2210, 2211, 2216, 2221, 2237], "bonded_neighbours_Å": {"Si11": "Cl159 2.06, Si27 2.35, Si23 2.36, Si12 2.42", "Cl159": "Si11 2.06", "Si161": "H167 1.48, H168 1.49, H166 1.49, Si162 2.34", "Si162": "H163 1.49, H164 1.49, H165 1.49, Si161 2.34"}, "loewdin_charges_e": {"Si11": 0.37, "Cl159": -0.19, "Si161": 0.39, "Si162": 0.39, "mean of all atoms": 0.04}, "gap_eV": {"r²SCAN+rVV10": 1.83, "HSE06-D3(BJ)": 2.3}, "dipole_e_Å": -1.21}, {"state": "saddle 1", "is": "a saddle", "energy_eV": 1.34, "lengths_Å": {"Si161–Si11": 3.05, "Si162–Cl159": 3.52, "Si161–Si162": 2.33, "Si11–Cl159": 2.91}, "angles_deg": {"Si162–Si161–Si11": 121, "Cl159–Si11–Si161": 68, "Si161–Si162–Cl159": 65, "Si11–Cl159–Si162": 93}, "imaginary_wavenumber_per_cm": 93, "stiff_vibrations_per_cm": [1827, 2199, 2238, 2255, 2262, 2276], "bonded_neighbours_Å": {"Si11": "H167 1.69, Si27 2.32, Si23 2.34, Si12 2.41", "Cl159": "Si27 2.63", "Si161": "H168 1.48, H166 1.48, H167 1.58, Si162 2.33", "Si162": "H163 1.48, H164 1.48, H165 1.49, Si161 2.33"}, "loewdin_charges_e": {"Si11": 0.3, "Cl159": -0.48, "Si161": 0.54, "Si162": 0.43, "mean of all atoms": 0.04}, "gap_eV": {"r²SCAN+rVV10": 1.61, "HSE06-D3(BJ)": 2.09}, "dipole_e_Å": -0.72, "other_bonds_since_the_reactants": "Si11–H167 and Si27–Cl159 formed"}, {"state": "intermediate 1", "is": "a minimum", "energy_eV": 1.28, "lengths_Å": {"Si161–Si11": 2.97, "Si162–Cl159": 3.78, "Si161–Si162": 2.34, "Si11–Cl159": 3.25}, "other_bonds_since_the_reactants": "Si11–H167 and Si27–Cl159 formed"}, {"state": "saddle 2", "is": "a saddle", "energy_eV": 2.16, "lengths_Å": {"Si161–Si11": 2.78, "Si162–Cl159": 2.31, "Si161–Si162": 2.51, "Si11–Cl159": 3.51}, "angles_deg": {"Si162–Si161–Si11": 122, "Cl159–Si11–Si161": 56, "Si161–Si162–Cl159": 77, "Si11–Cl159–Si162": 103}, "imaginary_wavenumber_per_cm": 196, "stiff_vibrations_per_cm": [1648, 2084, 2147, 2162, 2168, 2187], "bonded_neighbours_Å": {"Si11": "H167 1.65, Si27 2.35, Si23 2.35, Si12 2.41, Si161 2.78", "Cl159": "Si162 2.31", "Si161": "H168 1.50, H166 1.50, H167 1.61, Si162 2.51, Si11 2.78", "Si162": "H164 1.49, H163 1.49, H165 1.50, Cl159 2.31, Si161 2.51"}, "loewdin_charges_e": {"Si11": 0.23, "Cl159": -0.36, "Si161": 0.4, "Si162": 0.58, "mean of all atoms": 0.04}, "gap_eV": {"r²SCAN+rVV10": 1.58, "HSE06-D3(BJ)": 2.05}, "dipole_e_Å": -1.07, "other_bonds_since_the_reactants": "Si11–H167 formed"}, {"state": "the path's end", "is": "a minimum", "energy_eV": -0.18, "lengths_Å": {"Si161–Si11": 2.35, "Si162–Cl159": 2.08, "Si161–Si162": 3.96, "Si11–Cl159": 3.64}, "stiff_vibrations_per_cm": [2218, 2232, 2245, 2256, 2273, 2286], "bonded_neighbours_Å": {"Si11": "Si161 2.35, Si23 2.37, Si27 2.37, Si12 2.41", "Cl159": "Si162 2.08", "Si161": "H167 1.48, H166 1.48, H168 1.48, Si11 2.35", "Si162": "H163 1.47, H165 1.47, H164 1.48, Cl159 2.08"}, "loewdin_charges_e": {"Si11": 0.0, "Cl159": -0.25, "Si161": 0.42, "Si162": 0.76, "mean of all atoms": 0.04}, "gap_eV": {"r²SCAN+rVV10": 1.85, "HSE06-D3(BJ)": 2.32}, "dipole_e_Å": -0.81}, {"state": "the surface after the step", "is": "a minimum", "lengths_Å": {"Si161–Si11": 2.35}, "stiff_vibrations_per_cm": [2230, 2246, 2255], "bonded_neighbours_Å": {"Si11": "Si161 2.35, Si23 2.37, Si27 2.37, Si12 2.41", "Si161": "H167 1.48, H166 1.48, H168 1.48, Si11 2.35"}, "loewdin_charges_e": {"Si11": -0.01, "Si161": 0.43, "mean of all atoms": 0.04}, "gap_eV": {"r²SCAN+rVV10": 1.84, "HSE06-D3(BJ)": 2.31}, "band_edges_from_the_vacuum_eV": {"r²SCAN+rVV10": {"highest_filled": -6.28, "lowest_empty": -4.44}, "HSE06-D3(BJ)": {"highest_filled": -6.61, "lowest_empty": -4.3}}, "dipole_e_Å": -1.06}, {"state": "the leaving gas", "is": "a molecule of SiH₃Cl", "lengths_Å": {"Si162–Cl159": 2.05}, "stiff_vibrations_per_cm": [2247, 2256, 2257], "bonded_neighbours_Å": {"Cl159": "Si162 2.05", "Si162": "H165 1.48, H164 1.48, H163 1.48, Cl159 2.05"}, "loewdin_charges_e": {"Cl159": -0.26, "Si162": 0.8, "mean of all atoms": 0.06}, "homo_lumo_gap_eV": {"r²SCAN+rVV10": 7.31, "HSE06-D3(BJ)": 7.88}}]}, "structures": {"about": "Positions in Å of the reacting groups and the atoms that hold them, with the vacuum along +z. The slab is periodic in its plane, so two bonded atoms may be printed a cell apart. The minima and saddles are r²SCAN+rVV10's.", "the path's start": "Si11 8.40 7.69 14.97; Si12 10.82 7.69 14.98; Si23 7.78 5.77 13.76; Si27 7.78 9.61 13.76; Cl159 7.67 7.70 16.90; Si161 8.90 5.85 20.17; Si162 6.56 5.81 20.13; H163 6.01 6.98 19.41; H164 6.05 4.57 19.48; H165 6.05 5.84 21.53; H166 9.40 4.71 20.99; H167 9.48 5.74 18.81; H168 9.36 7.11 20.79", "saddle 1": "Si11 8.53 7.64 14.87; Si12 10.93 7.67 14.92; Si23 7.79 5.73 13.74; Si27 7.69 9.59 13.93; Cl159 6.08 8.86 15.87; Si161 8.37 7.60 17.91; Si162 6.33 7.24 18.99; H163 5.54 8.49 19.05; H164 5.62 6.13 18.32; H165 6.73 6.82 20.36; H166 9.44 6.67 18.34; H167 8.17 7.10 16.42; H168 8.88 8.98 17.78", "saddle 2": "Si11 8.52 7.65 14.91; Si12 10.92 7.66 14.94; Si23 7.80 5.75 13.72; Si27 7.77 9.63 13.88; Cl159 5.84 9.43 16.34; Si161 8.17 8.02 17.64; Si162 6.04 8.96 18.59; H163 4.82 9.80 18.75; H164 5.63 7.63 19.13; H165 6.99 9.63 19.54; H166 9.15 7.00 18.12; H167 7.68 7.29 16.29; H168 9.01 9.11 17.05", "the path's end": "Si11 8.46 7.65 15.08; Si12 10.86 7.69 14.93; Si23 7.80 5.78 13.78; Si27 7.80 9.59 13.89; Cl159 5.80 9.51 16.73; Si161 8.16 7.32 17.38; Si162 5.41 9.82 18.74; H163 3.97 9.62 18.98; H164 6.20 8.81 19.48; H165 5.84 11.18 19.08; H166 9.15 6.28 17.75; H167 6.79 6.85 17.71; H168 8.48 8.58 18.09"}, "notes_on_the_results": {"doubts": ["The products apart lie below the path's end, so the surface or the molecule has rearranged, and the desorption energy is no plain binding energy."]}, "run_times": ["relaxations with the learned potential PET-MAD and D3(BJ) (160 atoms): 26 s on 8 vCPUs (AMD EPYC).", "search for the step's paths with the learned potential PET-MAD and D3(BJ) (168 atoms): 5,242 s on 16 vCPUs (Intel Xeon).", "r²SCAN+rVV10 relaxation in our DFT code, with the learned potential PET-MAD choosing the steps, 3 runs (160 to 168 atoms): 49 to 123 s each on 16 vCPUs (AMD EPYC, Intel Xeon).", "r²SCAN+rVV10 single point in our DFT code, with a search for lower electronic states, 8 runs (160 to 168 atoms): 121 to 201 s each on 16 vCPUs (AMD EPYC).", "r²SCAN+rVV10 relaxation of a molecule in our DFT code, with the learned potential PET-MAD choosing the steps, 2 runs (5 to 8 atoms): 14 to 16 s each on 8 vCPUs (AMD EPYC).", "r²SCAN+rVV10 single point of a molecule in our DFT code, with a search for lower electronic states, 2 runs (5 to 8 atoms): 20 to 25 s each on 8 vCPUs (AMD EPYC).", "r²SCAN+rVV10 search for saddles and their ends in our DFT code, with the learned potential PET-MAD choosing the steps (168 atoms): 5,818 s on 16 vCPUs (Intel Xeon).", "rev-vdW-DF2 single point of a molecule in our DFT code, with a search for lower electronic states, 2 runs (5 to 8 atoms): 11 to 28 s each on 8 vCPUs (AMD EPYC).", "RPBE single point of a molecule in our DFT code, with a search for lower electronic states, 2 runs (5 to 8 atoms): 6 to 7 s each on 8 vCPUs (AMD EPYC).", "HSE06-D3(BJ) single point of a molecule in our DFT code, with a search for lower electronic states, 2 runs (5 to 8 atoms): 13 to 23 s each on 8 vCPUs (AMD EPYC).", "ωB97M-V single point of a molecule in our DFT code, with a search for lower electronic states, 2 runs (5 to 8 atoms): 38 to 54 s each on 8 vCPUs (AMD EPYC).", "rev-vdW-DF2 single point in our DFT code, with a search for lower electronic states (160 atoms): 108 s on 16 vCPUs (AMD EPYC).", "RPBE single point in our DFT code, with a search for lower electronic states (160 atoms): 100 s on 16 vCPUs (AMD EPYC).", "HSE06-D3(BJ) single point in our DFT code, with a search for lower electronic states (160 atoms): 22 s on one H200.", "ωB97M-V single point in our DFT code, with a search for lower electronic states (160 atoms): 75 s on one H200.", "rev-vdW-DF2 single points on 5 structures in our DFT code, with a search for lower electronic states (168 atoms): 501 s on 16 vCPUs (AMD EPYC).", "RPBE single points on 5 structures in our DFT code, with a search for lower electronic states (168 atoms): 648 s on 16 vCPUs (Intel Xeon).", "HSE06-D3(BJ) single points on 5 structures in our DFT code, with a search for lower electronic states (168 atoms): 119 s on one H200.", "ωB97M-V single points on 5 structures in our DFT code, with a search for lower electronic states (168 atoms): 342 s on one H200.", "r²SCAN+rVV10 force constants by finite differences in our DFT code, 6 runs (160 to 168 atoms): 530 to 1,676 s each on 16 vCPUs (AMD EPYC, Intel Xeon).", "r²SCAN+rVV10 force constants by finite differences in our DFT code, 2 runs (5 to 8 atoms): 61 to 80 s each on 8 vCPUs (AMD EPYC).", "single points of a molecule or a capped cluster in HSE06-D3(BJ), ωB97M-V, r²SCAN+rVV10, in a triple-zeta basis, in our DFT code, 8 runs (5 to 33 atoms): 3 to 52 s each on 8 vCPUs (AMD EPYC).", "CCSD(T) of a molecule or a capped cluster in a triple-zeta basis, with MP2 in a quadruple-zeta one, in our DFT code, 6 runs (25 to 33 atoms): 137 to 680 s each on 32 vCPUs (AMD EPYC, Intel Xeon).", "CCSD(T) of a molecule or a capped cluster in a triple-zeta basis, with MP2 in a quadruple-zeta one, in our DFT code, 2 runs (5 to 8 atoms): 6 to 8 s each on 8 vCPUs (AMD EPYC)."]}